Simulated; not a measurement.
{"formula": "Na2Si2S5", "space_group": "Cmcm", "property": "effective masses", "method": {"name": "r²SCAN without spin–orbit coupling or phonons, as the bare bands' conductivity masses, averaged over each edge's carriers at 300 K", "program": "The DFT code and BoltzTraP2 26.3.1", "known_error": "In our tests against HSE06 with spin–orbit coupling, r²SCAN's mean masses were 8% off for the electrons of 12 semiconductors and 13% off for the holes of nine, which were mostly too light."}, "notes": ["A carrier's mass is the harmonic mean over directions.", "The distance to the next band is the least at one k-point, among the states within 0.1 eV of the edge.", "Coordinates of k are in the reciprocal axes of the conventional cell.", "The remaining notes are on the crystal's structure and ground state.", "The gap in r²SCAN is typically 20 to 30% too narrow, by our tests."], "values": {"electron_mass_mₑ": 1.2, "electron_masses_by_direction_mₑ": {"along c": 0.61, "along a": 2.0, "along b": 2.1}, "electron_density_of_states_mass_mₑ": 1.3, "effective_density_of_conduction_states_at_300_K_per_cm3": 3.8e+19, "conduction_bottom_at": "zone-boundary point k = (1, 0, 0)", "distance_to_the_next_conduction_band_eV": 0.06, "hole_mass_mₑ": 2.3, "hole_masses_by_direction_mₑ": {"along c": 1.7, "along a": 1.9, "along b": 6.3}, "hole_density_of_states_mass_mₑ": 8.7, "effective_density_of_valence_states_at_300_K_per_cm3": 6.4e+20, "valence_top_at": "zone-boundary point k = (0.5, 0.5, 0)", "distance_to_the_next_valence_band_eV": 0.0}, "structure": {"cell": {"a": 12.756, "b": 12.696, "c": 10.43}, "sites": [["Na", "8e", 0.1515, 0, 0], ["Na", "8g", 0.1616, 0.2554, 0.25], ["Si", "8f", 0, 0.2534, 0.5842], ["Si", "8g", 0.1352, 0.5519, 0.25], ["S", "4c", 0, 0.4526, 0.25], ["S", "4c", 0, 0.8453, 0.25], ["S", "8f", 0, 0.1593, 0.0768], ["S", "8g", 0.2331, 0.9599, 0.25], ["S", "16h", 0.1396, 0.3494, 0.5819]], "relaxed_in": "r²SCAN", "starting_structure": "a measured one from the Crystallography Open Database"}, "ground_state": {"method": "r²SCAN", "program": "dft", "energy_above_hull_meV_per_atom": 0, "magnetic_order": "none"}, "run_times": {"this_property": ["r²SCAN single point with band energies, 6 runs (36 atoms, 16 k-points): from 15 s (bands at 18 k-points) to 83 s (bands at 126 k-points) on 16 vCPUs (AMD EPYC), summing to 5.4 min.", "BoltzTraP2, band interpolation and Boltzmann transport (36 atoms, 18 bands, 396 irreducible k-points): 12 s on 4 vCPUs (AMD EPYC).", "Together these used 87 vCPU-minutes."]}}